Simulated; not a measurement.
{"formula": "K2TcF6", "space_group": "P-3m1", "property": "relaxed structure and formation energy", "method": {"name": "r²SCAN", "program": "dft", "known_error": "On oxides and halides in our tests, it missed measured formation enthalpies by 0.07 eV per atom and volumes by 1% on average. Its competing phases and elements may have used one too. Put on one zero, their energies agreed within 0.13 meV per atom in nine of ten, but about one magnetic run in fifty ended in another state."}, "notes": ["A learned potential took the relaxation's first steps, and DFT finished it. No distortion of lower symmetry was looked for, except any that an order of spins or orbitals brings, so the crystal may be unstable against one.", "The hull is built from a list of measured and predicted phases of these elements, in the same method. Most of those were relaxed by a learned potential and then loosely by DFT, which in a few left the potential's cell as it was.", "In our tests the cohesive energies of 22 transition metals missed by 0.4 eV per atom on average, and a compound carries its elements' errors in proportion.", "The density takes Tc's mass number as 98.", "The formation energy is relative to bcc K, hcp Tc and F₂ molecules.", "Technetium has no stable isotope, so this crystal is radioactive.", "Its gap is called direct or indirect in the zone of the magnetic cell, which is twice as large as the crystal's primitive cell and folds its bands.", "r²SCAN can choose the wrong magnetic order, or give one to a crystal that really has none."], "caution": "Some of these results are doubtful; see the notes after them.", "structure": {"cell": {"a": 5.792, "c": 4.582}, "sites": [["K", "2d", "1/3", "2/3", 0.2934], ["Tc", "1a", 0, 0, 0], ["F", "6i", 0.1625, 0.8375, 0.7696]], "relaxed_in": "r²SCAN", "before_relaxation": {"source": "a measured one from the Crystallography Open Database", "space_group": "P-3m1", "cell": {"a": 5.796, "c": 4.613}, "sites": [["K", "2d", "1/3", "2/3", 0.2993], ["Tc", "1a", 0, 0, 0], ["F", "6i", 0.161, 0.839, 0.772]]}}, "values": {"formation_energy_eV_per_atom": -2.864, "energy_above_hull_meV_per_atom": 0, "cohesive_energy_eV_per_atom": 4.33, "band_gap_eV": 2.81, "gap_is_direct": false, "least_direct_gap_eV": 2.86, "density_g_per_cm3": 3.62, "volume_Å3_per_atom": 14.79, "magnetic_order": "antiferromagnetic", "kind_of_order_is_decided_in_this_method": true, "net_moment_μB_per_formula_unit": 0.0, "dimensions_of_bonding": 3, "is_polar": false, "nearest_neighbours_Å": {"Tc–F": 1.94, "K–F": 2.77}, "neighbours": {"K": "12 F (3 at 2.77, 6 at 2.91 and 3 at 2.95 Å) [KF₁₂ anticuboctahedron]", "Tc": "6 F at 1.94 Å [TcF₆ octahedron, angles 87 to 93°]", "F": "1 Tc at 1.94 Å and 4 K (1 at 2.77, 2 at 2.91 and 1 at 2.95 Å)"}, "shortest_distances_of_other_pairs_Å": {"K–Tc": 3.6, "K–K": 3.84}, "lowest_mixture_of_other_formulas": [{"formula": "KTcF5", "space_group": "C2/c", "share_of_atoms": 0.778, "formation_energy_eV_per_atom": -2.671, "structure_is_from": "Alexandria"}, {"formula": "KF", "space_group": "Fm-3m", "share_of_atoms": 0.222, "formation_energy_eV_per_atom": -2.929, "structure_is_from": "the Materials Project"}], "energy_above_that_mixture_meV_per_atom": -135}, "measured": ["Measured at 213 K: a = 5.796 Å and c = 4.613 Å (Balasekaran et al., Inorganic Chemistry, 2013; COD 4335230). The relaxed volume is 0.8% smaller. In the measured cell, the relaxed fractional coordinates put every atom within 0.03 Å of its measured place.", "Measured: volume 14.91 Å³/atom (213 K, diffraction)."], "notes_on_the_results": {"notes": ["Another structure of this formula, one built by analogy with a form of K₂MnF₆, in space group P6_3mc, lies 14 meV per atom above the crystal.", "The relaxed crystal is itself among the listed phases, one from the Materials Project, and the Materials Project or the COD lists a sample in its space group.", "Without a U, the gap in r²SCAN of a compound with moments on an open d shell can be several times too narrow."]}, "run_times": {"relaxation_and_ground_state": ["r²SCAN single point, 8 runs: from 4 s (9 atoms, 80 k-points, light settings) to 12 s (9 atoms, 384 k-points, spin-polarised) on 4 vCPUs (AMD EPYC), summing to 58 s.", "r²SCAN single point (18 atoms, 192 k-points, spin-polarised): 13 s on 16 vCPUs (AMD EPYC).", "r²SCAN relaxation (9 atoms, 80 k-points, spin-polarised, 6 steps): 10 s on 4 vCPUs (AMD EPYC).", "r²SCAN single point with band energies, 3 runs (18 atoms, 192 k-points, spin-polarised): from 13 s (bands at 15 k-points) to 26 s (bands at 88 k-points) on 16 vCPUs, summing to 54 s.", "Together these used 22 vCPU-minutes."]}}